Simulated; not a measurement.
{"formula": "Ti5Co4Pt", "space_group": "P4/mmm", "property": "magnetic moments under pressure", "method": {"name": "r²SCAN, from cells of slightly less and more volume with the shape and atoms relaxed, at 0 K", "program": "dft", "known_error": "In our tests of r²SCAN on three strongly magnetic metals, the net moment's fall with pressure was within 12% of the measured one in two of them, but three times too small in YFe₂, and in 29 crystals whose d ln m/d ln V was 1 or more, another meta-GGA found no magnetic order in half, and typically differed by a factor of two in the rest."}, "notes": ["The values leave out spin–orbit coupling.", "The remaining notes are on the crystal's structure and ground state.", "r²SCAN puts the magnetic metals Cr, Fe and Co too low in energy beside many of their compounds, so one that has been made can seem unstable, most of all where that element is among its competing phases.", "r²SCAN can give a metal moments that are too large, or that the real one lacks, and can choose the wrong order."], "caution": "Some of these results are doubtful; see the notes after them.", "values": {"log_moment_slope_with_log_volume": null, "hydrostatic_bulk_modulus_GPa": null}, "structure": {"cell": {"a": 3.005, "c": 15.316}, "sites": [["Ti", "1a", 0, 0, 0], ["Ti", "2g", 0, 0, 0.1937], ["Ti", "2g", 0, 0, 0.3877], ["Co", "2h", 0.5, 0.5, 0.0964], ["Co", "2h", 0.5, 0.5, 0.2904], ["Pt", "1d", 0.5, 0.5, 0.5]], "relaxed_in": "r²SCAN", "starting_structure": "a calculated one from the Alexandria database"}, "ground_state": {"method": "r²SCAN", "program": "dft", "energy_above_hull_meV_per_atom": 30, "magnetic_order": "antiferromagnetic"}, "notes_on_the_results": {"notes": ["Under pressure the cell's shape doesn't follow smoothly, so the numbers that follow may be far off, and don't count as results. With 2% less and more volume (steps of 0.02 in ln V), and the shape and atoms relaxed, in the same magnetic order, the pressure changes by +3.34 and −3.18 GPa, which is a bulk modulus of 163 GPa. Each 1% of volume changes a by 0.44% and c by 0.11%. The integral of the spin density's size, which is 0.79 μB per atom, changes by −2.77% when squeezed and by +4.88% when stretched. Those make no single slope, as where the spin state changes. The squeezed side alone gives a d ln m/d ln V of 1.39 and the stretched side 2.44, and neither counts as a result."]}, "run_times": {"this_property": ["r²SCAN relaxation in a fixed cell, 7 runs (20 atoms, 324 k-points, spin-polarised): from 87 s to 4.4 min (both of those: 4 steps) on 16 vCPUs, summing to 16 min."]}}